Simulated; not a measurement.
{"series": "Rh(EtCp)(cod)* + O* → Rh(cyclo[C(CHCH3)CHCHCHCH])(cod)* + OH* (EtCp is ethylcyclopentadienyl, C7H9) (cod is 1,5-cyclooctadiene, C8H12), on the clean faces of conductors", "what_changes": "the face", "about": "These values are gathered from the members' own records, and the series may have further members that aren't given here. A pair of members is compared in the methods that have both. The methods disagree on it if two put it in opposite orders, each by more than any stated margin, and it's otherwise too close to tell if one is within that margin. Signs are counted likewise. A percentage is null where the mean size is within the margin. Agreement between methods doesn't show that they're right.", "quantities": [{"quantity": "the reaction's energy, in eV", "methods_and_checks": ["Plane-wave PAW DFT. rev-vdW-DF2 made the structures and vibrations, from starts that learned potentials proposed, and r²SCAN+rVV10, optB88-vdW and RPBE are single points on those structures. optB88-vdW is close kin to rev-vdW-DF2, so their agreement shows little, and RPBE has no dispersion, so it binds large fragments too weakly. A star marks what is adsorbed. Each fragment is alone in its cell on a clean face, where a film that grows is crowded and rough. Energies are electronic, with no zero-point energy unless they say so. Against 9 binding energies of H, O and small molecules on Ru, Rh and Ir, derived from measurements, the mean absolute error was 0.33 eV (29% of the mean size) in rev-vdW-DF2, 0.49 (43%) in r²SCAN+rVV10, 0.33 (29%) in optB88-vdW and 0.29 (25%) in RPBE. In rev-vdW-DF2, all of them were too strong. RPBE's error is mostly that of NH₃ and two alkanes, which it binds too weakly or not at all. In rev-vdW-DF2, 7 differences between them of over 0.2 eV (0.61 on average) were 25% off, and 100% had the right sign. So rev-vdW-DF2 missed our pass mark (0.2 eV and 25%, with differences under 50% off and 85% right in sign). Trends between faces are barely tested. No measured case had a halogen, a precursor or a large ligand, or was on Mo or a compound. In all 26 whole reactions that were checked against tabulated enthalpies (of metal halides, carbonyls and RuO₄), all four methods put the way from the gaseous precursor to the film too far uphill, by a mean 1.6 to 1.9 eV a molecule (47% to 57% of the mean size). Their spread doesn't show this error, and how it's shared among the steps is unknown."], "members": [{"member": "Rh(100)", "note": "Rh(EtCp)(cod)* is taken as it lands from the gas, with no full bond from its Rh to the slab. A form with one may be much lower, and may be the one in which it lands on another face. Rh(cyclo[C(CHCH3)CHCHCHCH])(cod)* has a ring that lies on the slab, and holds its Rh by only one carbon, so it's well on the way to splitting.", "rev-vdW-DF2": -2.08, "r²SCAN+rVV10": -2.35, "optB88-vdW": -1.95, "RPBE": -0.68}, {"member": "Rh(111)", "note": "Rh(EtCp)(cod)* is taken as it lands from the gas, with no full bond from its Rh to the slab. A form with one may be much lower, and may be the one in which it lands on another face. Rh(cyclo[C(CHCH3)CHCHCHCH])(cod)* has a ring that lies on the slab, and holds its Rh by only one carbon, so it's well on the way to splitting.", "rev-vdW-DF2": -1.59, "r²SCAN+rVV10": -1.81, "optB88-vdW": -1.52, "RPBE": -0.26}, {"member": "Rh(211)", "note": "Rh(EtCp)(cod)* has a ring that lies on the slab, and holds its Rh by only one carbon, so it's well on the way to splitting. Rh(cyclo[C(CHCH3)CHCHCHCH])(cod)* is 0.89 eV higher in rev-vdW-DF2 in the lowest pose found with no bond past the usual limit. Rh(cyclo[C(CHCH3)CHCHCHCH])(cod)* has a ring that lies on the slab, and holds its Rh by only one carbon, so it's well on the way to splitting.", "rev-vdW-DF2": -1.25, "r²SCAN+rVV10": -1.45, "optB88-vdW": -1.21, "RPBE": -1.32}], "agreement": {"margin": 0.05, "all methods but RPBE": {"on_each_member's_sign": {"agree": 3, "disagree": 0}, "on_each_pair's_order": {"agree": 3, "disagree": 0}}, "all methods": {"on_each_member's_sign": {"agree": 3, "disagree": 0}, "on_each_pair's_order": {"agree": 1, "disagree": 2}}, "r²SCAN+rVV10 against rev-vdW-DF2": {"on_each_member's_sign": {"agree": 3, "disagree": 0}, "on_each_pair's_order": {"agree": 3, "disagree": 0}, "mean_difference": -0.23, "mean_absolute_difference_as_percent_of_the_mean_size": 14.0, "mean_absolute_difference_in_changes_between_members_as_percent_of_their_mean_size": 8.4}, "optB88-vdW against rev-vdW-DF2": {"on_each_member's_sign": {"agree": 3, "disagree": 0}, "on_each_pair's_order": {"agree": 3, "disagree": 0}, "mean_difference": 0.08, "mean_absolute_difference_as_percent_of_the_mean_size": 4.9, "mean_absolute_difference_in_changes_between_members_as_percent_of_their_mean_size": 10.8}, "RPBE against rev-vdW-DF2": {"on_each_member's_sign": {"agree": 3, "disagree": 0}, "on_each_pair's_order": {"agree": 1, "disagree": 2}, "mean_difference": 0.887, "mean_absolute_difference_as_percent_of_the_mean_size": 56.9, "mean_absolute_difference_in_changes_between_members_as_percent_of_their_mean_size": 177.1}}}, {"quantity": "the barrier, as the rise from the reactants to the highest of them, the top and the products, in eV", "methods_and_checks": ["Plane-wave PAW DFT. rev-vdW-DF2 made the structures and vibrations, from starts that learned potentials proposed, and r²SCAN+rVV10, optB88-vdW and RPBE are single points on those structures. optB88-vdW is close kin to rev-vdW-DF2, so their agreement shows little, and RPBE has no dispersion, so it binds large fragments too weakly. A star marks what is adsorbed. Each fragment is alone in its cell on a clean face, where a film that grows is crowded and rough. Energies are electronic, with no zero-point energy unless they say so. Against 15 barriers of small molecules on Ru, Rh, Ir and NiAl, derived from measurements (three are those of functionals that match molecular beams, one of them RPBE), the mean absolute error was 0.41 eV (46% of the mean size) in rev-vdW-DF2, 0.50 (55%) in r²SCAN+rVV10, 0.35 (39%) in optB88-vdW and 0.16 (18%) in RPBE. On average rev-vdW-DF2 put the 7 from the gas 0.56 eV (77%) too low, the 5 splittings on the surface 0.29 eV (31%) too low and the 3 recombinations 0.28 eV (22%) too high. In rev-vdW-DF2, 29 differences between them of over 0.2 eV (0.87 on average) were 58% off, and 86% had the right sign. So rev-vdW-DF2 missed our pass mark (0.2 eV and 25%, with differences under 50% off and 85% right in sign). RPBE met it. Trends between faces are barely tested. No measured case had a halogen, a precursor or a large ligand, or was on Mo or a silicide. In all 26 whole reactions that were checked against tabulated enthalpies (of metal halides, carbonyls and RuO₄), all four methods put the way from the gaseous precursor to the film too far uphill, by a mean 1.6 to 1.9 eV a molecule (47% to 57% of the mean size). Their spread doesn't show this error, and how it's shared among the steps is unknown."], "members": [{"member": "Rh(100)", "note": "Rh(EtCp)(cod)* is taken as it lands from the gas, with no full bond from its Rh to the slab. A form with one may be much lower, and may be the one in which it lands on another face. Rh(cyclo[C(CHCH3)CHCHCHCH])(cod)* has a ring that lies on the slab, and holds its Rh by only one carbon, so it's well on the way to splitting.", "rev-vdW-DF2": 0.75, "r²SCAN+rVV10": 0.78, "optB88-vdW": 0.84, "RPBE": 0.87}, {"member": "Rh(111)", "note": "Rh(EtCp)(cod)* is taken as it lands from the gas, with no full bond from its Rh to the slab. A form with one may be much lower, and may be the one in which it lands on another face. Rh(cyclo[C(CHCH3)CHCHCHCH])(cod)* has a ring that lies on the slab, and holds its Rh by only one carbon, so it's well on the way to splitting. ", "rev-vdW-DF2": 0.97, "r²SCAN+rVV10": 0.99, "optB88-vdW": 1.04, "RPBE": 1.14}, {"member": "Rh(211)", "note": "Rh(EtCp)(cod)* has a ring that lies on the slab, and holds its Rh by only one carbon, so it's well on the way to splitting. Rh(cyclo[C(CHCH3)CHCHCHCH])(cod)* is 0.89 eV higher in rev-vdW-DF2 in the lowest pose found with no bond past the usual limit. Rh(cyclo[C(CHCH3)CHCHCHCH])(cod)* has a ring that lies on the slab, and holds its Rh by only one carbon, so it's well on the way to splitting. ", "rev-vdW-DF2": 1.41, "r²SCAN+rVV10": 1.42, "optB88-vdW": 1.48, "RPBE": 1.8}], "agreement": {"margin": 0.05, "all methods but RPBE": {"on_each_member's_sign": {"agree": 3, "disagree": 0}, "on_each_pair's_order": {"agree": 3, "disagree": 0}}, "all methods": {"on_each_member's_sign": {"agree": 3, "disagree": 0}, "on_each_pair's_order": {"agree": 3, "disagree": 0}}, "r²SCAN+rVV10 against rev-vdW-DF2": {"on_each_member's_sign": {"agree": 3, "disagree": 0}, "on_each_pair's_order": {"agree": 3, "disagree": 0}, "mean_difference": 0.02, "mean_absolute_difference_as_percent_of_the_mean_size": 1.9, "mean_absolute_difference_in_changes_between_members_as_percent_of_their_mean_size": 3.0}, "optB88-vdW against rev-vdW-DF2": {"on_each_member's_sign": {"agree": 3, "disagree": 0}, "on_each_pair's_order": {"agree": 3, "disagree": 0}, "mean_difference": 0.0767, "mean_absolute_difference_as_percent_of_the_mean_size": 7.3, "mean_absolute_difference_in_changes_between_members_as_percent_of_their_mean_size": 3.0}, "RPBE against rev-vdW-DF2": {"on_each_member's_sign": {"agree": 3, "disagree": 0}, "on_each_pair's_order": {"agree": 3, "disagree": 0}, "mean_difference": 0.227, "mean_absolute_difference_as_percent_of_the_mean_size": 21.7, "mean_absolute_difference_in_changes_between_members_as_percent_of_their_mean_size": 40.9}}}]}